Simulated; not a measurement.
{"property": "hyperfine couplings of a paramagnetic defect, as ESR and ENDOR would see them", "host": "bixbyite In₂O₃", "formula": "In2O3", "defect": "S on a site of O", "symbol": "S_O", "charge": 1, "spin_S": "1/2", "method": "Every coupling is calculated by DFT, and not measured, in the plane-wave PAW program VASP 6.6.1 (a patched build), with the tensors as in Szász, Hornos, Marsman and Gali (Phys. Rev. B 88, 075202). Each is under its method's name: the screened hybrid HSE06; DD-PBE0, an unscreened hybrid with a share of 1/ε∞ = 0.232 of exact exchange (with ε∞ from r²SCAN in our DFT code); the meta-GGA r²SCAN; or the GGA PBEsol. With less exact exchange a trapped carrier tends to spread further. The cell has 160 sites, on r²SCAN's lattice from our DFT code, with the Γ point alone, a cutoff of 400 eV and the PAW files In_d, O and S_GW. The starting structure and the spin came from an earlier search over sites, shapes and spins, in r²SCAN and HSE06 in our DFT code. HSE06 relaxed it at that spin, aiming at forces under 0.05 eV/Å. Each method was then made self-consistent at that one structure and spin, from HSE06's orbitals. The contact term includes VASP's perturbative term for the core's polarisation at O, which VASP finds with a GGA's potential in every method. It leaves out the frozen core's polarisation at In and S. The calculation is scalar-relativistic, with no spin–orbit coupling, and so has no g shift and no orbital term. It has no vibrations either. Nuclear spins, moments and abundances are from EasySpin's table, after Stone (IAEA INDC(NDS)-0658 and 0650).", "lab_check": "For nuclei other than transition-metal guests' own, the method passed its check against 73 measured couplings of 45 centres: HSE06's median error in a coupling's size was 7%, with 65 within 30%. DD-PBE0's was 7%, r²SCAN's 10% and PBEsol's 19%. HSE06's median error in 16 measured quadrupole couplings' sizes was 8%, and 58 of 71 centres had the point group of their source's model. Signs weren't checked, and many of the measured values were read from abstracts or from others' tables. Another 8 measured centres have no finished calculation.", "known_error": "In tests in HSE06 on a few centres, the largest coupling of the atom with the most spin changed by up to 7% in a cell twice as large (5 centres, in SiC, AlN, Si₃N₄ and HfO₂), by up to 3% with a higher cutoff and finer grids (9 centres), and by under 1% when relaxed further (10). In the first two of those tests, weaker couplings changed by up to 11% and 6%. All of those were at the Γ point. For five more centres in smaller cells of InGaZnO₄, In₂O₃ and ZnO, three of them at a mean-value point, the higher cutoff and finer grids changed none by over 4%. In narrower gaps the spin reaches further, and the errors are larger: for Se⁺ in Si, in PBEsol, 512 sites on a mesh changed the nearest Si's coupling by about 20%, and a weaker one by over a factor of two. Each PAW file was tested on a few small radicals or free ions, against all-electron X2C in PySCF in the same functional, with the coupling's operator by our own code. Each isotope below has VASP's error in a for the worst test with s-like spin, and for the worst with pure p or d spin, whose a comes from polarisation alone, where there was such a test. Those errors are percentages of the all-electron HSE06 value, and a positive one lies on the side away from zero. With p or d spin, much of r²SCAN's and PBEsol's difference from HSE06 in a is this error in the core's treatment, so b and the atoms' spins compare the functionals more fairly. The field gradients weren't tested in that way. Quadrupole couplings of B, Zn, Ga, Ge and In may be somewhat off. Searching 61 defects again, with three times the random moves, found a lower state at 7 of their 183 stable charges (4%).", "definitions": "Couplings are for H = S·A·I, with the state's whole spin S, and include the sign of the isotope's magnetic moment. The isotropic part a is the contact term. The axial part b is half of the dipolar principal value of largest size, so an axial tensor has a + 2b along its axis and a − b across it. At g = 2, 28.0 MHz splits a line by 1 mT. Vzz is the electric field gradient's principal value of largest size, and η is |Vxx − Vyy|/|Vzz|. In the methods other than HSE06, b and Vzz are from the principal values whose axes lie nearest to HSE06's. An atom's spin is the net spin, in electrons, of all the space that is nearer to it than to any other atom, so a vacancy's is shared among its neighbours. The parts by angular momentum are those within its PAW sphere, which misses much of a diffuse orbital and can take in some of a neighbour's. Places are in Å from the defect's middle. They and the axes are in the Cartesian frame of the primitive cell below. A small v is a vacancy.", "notes": ["In the search this charge was never the lowest, at any Fermi level in the gap, so it would be seen only out of equilibrium, as after light or irradiation."], "structure_in_HSE06": {"in_words": "One S lies 0.55 Å from a 4-fold site of O, with 4 In at 2.36 to 2.81 Å and 2 O at 2.38 to 2.89 Å.", "atoms_as_element_x_y_z_spin": ["S 0.00 0.00 0.00 0.43", "In 2.11 -0.73 -0.77 0.00", "O 0.17 -1.60 -1.75 0.40", "In -1.34 -0.71 1.97 0.00", "In -1.36 2.04 -0.45 0.00", "In 1.41 1.56 1.87 0.02", "O -2.66 0.71 0.89 0.01"]}, "spin_on_all_atoms_by_element": {"HSE06": {"In": 0.01, "O": 0.56, "S": 0.42}, "DD-PBE0": {"In": 0.01, "O": 0.56, "S": 0.42}, "r²SCAN": {"In": 0.01, "O": 0.57, "S": 0.41}, "PBEsol": {"In": 0.03, "O": 0.58, "S": 0.39}}, "isotopes": {"³³S": {"I": "3/2", "γ/2π_MHz/T": 3.272, "Q_barn": -0.0678, "natural_abundance_percent": 0.76, "tests_on_radicals": {"with s-like spin": {"all_electron_a_in_HSE06_MHz": 230, "VASP's_error_percent": {"HSE06": 1, "r²SCAN": -3, "PBEsol": 3}}, "with pure p spin": {"all_electron_a_in_HSE06_MHz": 34.3, "VASP's_error_percent": {"HSE06": -1, "r²SCAN": -18, "PBEsol": 18}}, "VASP's_error_in_b_in_HSE06_percent": 0}}, "¹⁷O": {"I": "5/2", "γ/2π_MHz/T": -5.774, "Q_barn": -0.0256, "natural_abundance_percent": 0.038, "tests_on_radicals": {"with s-like spin": {"all_electron_a_in_HSE06_MHz": -275, "VASP's_error_percent": {"HSE06": 3, "r²SCAN": 15, "PBEsol": 6}}, "with pure p spin": {"all_electron_a_in_HSE06_MHz": -58.8, "VASP's_error_percent": {"HSE06": 5, "r²SCAN": 69, "PBEsol": 19}}, "VASP's_error_in_b_in_HSE06_percent": 2}}, "¹¹⁵In": {"I": "9/2", "γ/2π_MHz/T": 9.386, "Q_barn": 0.77, "natural_abundance_percent": 95.71, "tests_on_radicals": {"with s-like spin": {"all_electron_a_in_HSE06_MHz": 3007, "VASP's_error_percent": {"HSE06": -3, "r²SCAN": 0, "PBEsol": 1}}, "with pure p spin": {"all_electron_a_in_HSE06_MHz": -489, "VASP's_error_percent": {"HSE06": -3, "r²SCAN": 2, "PBEsol": -2}}, "VASP's_error_in_b_in_HSE06_percent": 0}}}, "about_the_shells": "No symmetry was imposed on the runs. The approximate point group has those of the crystal's operations that keep the nearby atoms within 0.07 Å (0.2 Å in a flexible network, if its bonds match), and the main spins and their couplings within 15%, in HSE06 or on a mesh if one was run. Spins and tensors are averaged over it, since the supercell and its k-point often have less symmetry than the defect. Where they split like nuclei by more than that, the group found is too low. A shell is the nuclei of one element that lie about as far from the defect's middle and whose principal values match within about 5% of the largest, by symmetry or by chance. Its values are their mean, and its place, neighbours and axis are those of one of them. Only the defect's own atoms, those with the most spin and the most strongly coupled are given, and none that lies nearly as close to the defect's image in the next cell. The values are for one frozen structure, whose spin can be gathered on fewer atoms than ESR finds. A real centre that hops or tunnels between like distortions shows their average, and one on another of the host's sites may differ.", "approximate_point_group": "C1", "shells": [{"nucleus": "³³S", "count": 1, "role": "the defect's own and the one with the most spin in HSE06", "place_Å": "0.00 0.00 0.00", "neighbours": "4 In at 2.36 to 2.81 Å and 1 O at 2.38 Å", "spin_on_each_atom": {"HSE06": 0.425, "DD-PBE0": 0.425, "r²SCAN": 0.413, "PBEsol": 0.39}, "spin_in_its_sphere_in_HSE06": {"s": 0.019, "p": 0.273, "d": 0.003}, "isotropic_a_MHz": {"HSE06": 68.7, "DD-PBE0": 66.6, "r²SCAN": 82.3, "PBEsol": 58.4}, "axial_b_MHz": {"HSE06": 44.0, "DD-PBE0": 43.9, "r²SCAN": 42.0, "PBEsol": 40.1}, "principal_values_in_HSE06_MHz": [157, 24.9, 24.5], "axis_of_b_in_HSE06": "0.09 0.69 0.72", "quadrupole_coupling_eQVzz/h_MHz": {"HSE06": -25.3, "DD-PBE0": -25.3, "r²SCAN": -23.7, "PBEsol": -23.6}, "η_in_HSE06": 0.06}, {"nucleus": "¹⁷O", "count": 1, "place_Å": "0.17 -1.60 -1.75", "from_the_nearest_atom_with_the_most_spin_Å": 2.38, "neighbours": "4 In at 2.23 to 2.34 Å and 1 S at 2.38 Å", "spin_on_each_atom": {"HSE06": 0.4, "DD-PBE0": 0.397, "r²SCAN": 0.378, "PBEsol": 0.339}, "spin_in_its_sphere_in_HSE06": {"s": 0.014, "p": 0.35}, "isotropic_a_MHz": {"HSE06": -94.9, "DD-PBE0": -92.8, "r²SCAN": -107, "PBEsol": -67.5}, "core's_part_of_a_in_HSE06_MHz": 56.9, "axial_b_MHz": {"HSE06": -64.7, "DD-PBE0": -64.3, "r²SCAN": -61.1, "PBEsol": -52.8}, "principal_values_in_HSE06_MHz": [-224, -30.3, -30.1], "axis_of_b_in_HSE06": "-0.03 0.68 0.73", "quadrupole_coupling_eQVzz/h_MHz": {"HSE06": -5.77, "DD-PBE0": -5.71, "r²SCAN": -5.19, "PBEsol": -4.42}, "η_in_HSE06": 0.05}, {"nucleus": "¹¹⁵In", "count": 1, "place_Å": "1.38 -2.89 -3.27", "from_the_nearest_atom_with_the_most_spin_Å": 4.58, "neighbours": "6 O at 2.11 to 2.33 Å", "spin_on_each_atom": {"HSE06": 0.003, "DD-PBE0": 0.003, "r²SCAN": 0.004, "PBEsol": 0.006}, "spin_in_its_sphere_in_HSE06": {"s": -0.004, "d": 0.006}, "isotropic_a_MHz": {"HSE06": -102, "DD-PBE0": -97.6, "r²SCAN": -88.0, "PBEsol": -37.7}, "axial_b_MHz": {"HSE06": 5.72, "DD-PBE0": 5.81, "r²SCAN": 5.68, "PBEsol": 6.12}, "principal_values_in_HSE06_MHz": [-108, -107, -90.4], "axis_of_b_in_HSE06": "-0.46 0.63 0.62", "quadrupole_coupling_eQVzz/h_MHz": {"HSE06": 129, "DD-PBE0": 129, "r²SCAN": 123, "PBEsol": 124}, "η_in_HSE06": 0.86}, {"nucleus": "¹¹⁵In", "count": 1, "place_Å": "1.41 1.56 1.87", "from_the_nearest_atom_with_the_most_spin_Å": 2.81, "neighbours": "5 O at 2.09 to 2.22 Å and 1 S at 2.81 Å", "spin_on_each_atom": {"HSE06": 0.018, "DD-PBE0": 0.018, "r²SCAN": 0.017, "PBEsol": 0.02}, "spin_in_its_sphere_in_HSE06": {"s": -0.002, "p": 0.002, "d": 0.006}, "isotropic_a_MHz": {"HSE06": -49.1, "DD-PBE0": -48.4, "r²SCAN": -55.5, "PBEsol": -1.58}, "axial_b_MHz": {"HSE06": 8.66, "DD-PBE0": 8.68, "r²SCAN": 7.99, "PBEsol": 8.17}, "principal_values_in_HSE06_MHz": [-58.3, -57.3, -31.8], "axis_of_b_in_HSE06": "0.44 0.65 0.61", "quadrupole_coupling_eQVzz/h_MHz": {"HSE06": -129, "DD-PBE0": -129, "r²SCAN": -122, "PBEsol": -122}, "η_in_HSE06": 0.89}, {"nucleus": "¹¹⁵In", "count": 1, "place_Å": "-1.21 -0.63 -3.22", "from_the_nearest_atom_with_the_most_spin_Å": 3.5, "neighbours": "6 O at 2.16 to 2.23 Å", "spin_on_each_atom": {"HSE06": -0.004, "DD-PBE0": -0.004, "r²SCAN": -0.004, "PBEsol": -0.003}, "spin_in_its_sphere_in_HSE06": {"s": -0.002, "p": -0.003}, "isotropic_a_MHz": {"HSE06": -53.8, "DD-PBE0": -52.5, "r²SCAN": -54.1, "PBEsol": -49.2}, "axial_b_MHz": {"HSE06": -1.36, "DD-PBE0": -1.32, "r²SCAN": -1.43, "PBEsol": -1.09}, "principal_values_in_HSE06_MHz": [-56.5, -52.7, -52.1], "axis_of_b_in_HSE06": "0.67 -0.20 0.71", "quadrupole_coupling_eQVzz/h_MHz": {"HSE06": 166, "DD-PBE0": 165, "r²SCAN": 156, "PBEsol": 159}, "η_in_HSE06": 0.24}, {"nucleus": "¹¹⁵In", "count": 1, "place_Å": "-1.22 -3.20 -0.99", "from_the_nearest_atom_with_the_most_spin_Å": 3.57, "neighbours": "6 O at 2.12 to 2.25 Å", "spin_on_each_atom": {"HSE06": -0.004, "DD-PBE0": -0.004, "r²SCAN": -0.004, "PBEsol": -0.003}, "spin_in_its_sphere_in_HSE06": {"s": -0.002, "p": -0.003}, "isotropic_a_MHz": {"HSE06": -52.3, "DD-PBE0": -51.0, "r²SCAN": -51.8, "PBEsol": -45.6}, "axial_b_MHz": {"HSE06": -1.38, "DD-PBE0": -1.34, "r²SCAN": -1.5, "PBEsol": -1.16}, "principal_values_in_HSE06_MHz": [-55.1, -51.2, -50.7], "axis_of_b_in_HSE06": "0.73 0.65 -0.19", "quadrupole_coupling_eQVzz/h_MHz": {"HSE06": 138, "DD-PBE0": 138, "r²SCAN": 129, "PBEsol": 127}, "η_in_HSE06": 0.71}, {"nucleus": "¹¹⁵In", "count": 1, "place_Å": "2.11 -0.73 -0.77", "from_the_nearest_atom_with_the_most_spin_Å": 2.36, "neighbours": "5 O at 2.08 to 2.34 Å and 1 S at 2.36 Å", "spin_on_each_atom": {"HSE06": -0.002, "DD-PBE0": -0.001, "r²SCAN": -0.001, "PBEsol": 0.001}, "spin_in_its_sphere_in_HSE06": {"s": -0.002, "p": -0.002, "d": 0.002}, "isotropic_a_MHz": {"HSE06": -38.5, "DD-PBE0": -37.4, "r²SCAN": -30.9, "PBEsol": -28.0}, "axial_b_MHz": {"HSE06": 4.27, "DD-PBE0": 4.24, "r²SCAN": 3.78, "PBEsol": 3.49}, "principal_values_in_HSE06_MHz": [-46.0, -39.6, -30.0], "axis_of_b_in_HSE06": "0.67 -0.51 -0.54", "quadrupole_coupling_eQVzz/h_MHz": {"HSE06": -208, "DD-PBE0": -207, "r²SCAN": -202, "PBEsol": -200}, "η_in_HSE06": 0.8}, {"nucleus": "¹⁷O", "count": 1, "place_Å": "0.21 2.99 0.86", "from_the_nearest_atom_with_the_most_spin_Å": 3.12, "neighbours": "4 In at 2.13 to 2.26 Å", "spin_on_each_atom": {"HSE06": 0.045, "DD-PBE0": 0.045, "r²SCAN": 0.051, "PBEsol": 0.058}, "spin_in_its_sphere_in_HSE06": {"s": 0.002, "p": 0.039}, "isotropic_a_MHz": {"HSE06": -14.7, "DD-PBE0": -14.4, "r²SCAN": -16.1, "PBEsol": -12.9}, "core's_part_of_a_in_HSE06_MHz": 6.38, "axial_b_MHz": {"HSE06": -7.7, "DD-PBE0": -7.74, "r²SCAN": -8.64, "PBEsol": -9.12}, "principal_values_in_HSE06_MHz": [-30.1, -7.16, -6.76], "axis_of_b_in_HSE06": "0.00 1.00 0.07", "quadrupole_coupling_eQVzz/h_MHz": {"HSE06": -2.07, "DD-PBE0": -2.06, "r²SCAN": -1.94, "PBEsol": -2.06}, "η_in_HSE06": 0.56}], "agreement_between_methods": {"about": "Each is against HSE06. The overlap is 1 − Σ|s − s′|/Σ(|s| + |s′|) over all atoms, and is 1 where their spins are the same. The counts and the mean are over the shells above that have a principal value of 5 MHz or more in HSE06, and the mean is of the changes' sizes, in the principal value whose axis lies nearest to that of HSE06's largest. DD-PBE0 has nearly HSE06's share of exact exchange in this host, so their agreement is little test.", "DD-PBE0": {"overlap_of_the_atoms'_spins": 1.0, "shells_with_the_same_sign_of_a": "8 of 8", "same_strongest_shell": true, "mean_change_in_the_largest_principal_value_percent": 2}, "r²SCAN": {"overlap_of_the_atoms'_spins": 0.96, "shells_with_the_same_sign_of_a": "8 of 8", "same_strongest_shell": true, "mean_change_in_the_largest_principal_value_percent": 8}, "PBEsol": {"overlap_of_the_atoms'_spins": 0.91, "shells_with_the_same_sign_of_a": "8 of 8", "same_strongest_shell": true, "mean_change_in_the_largest_principal_value_percent": 29}}, "host_crystal": {"space_group": "Ia-3", "primitive_cell_Å": ["5.0785 5.0785 5.0785", "5.0785 -5.0785 -5.0785", "-5.0785 5.0785 -5.0785"], "supercell_matrix": [[-1, 1, 0], [-1, -1, -2], [-1, -2, -1]], "nearest_image_Å": 14.4}, "run_times": ["a rough start in PBEsol or PBEsol+U, an HSE06 relaxation, and the couplings in HSE06 and then in the three other methods, in VASP (160 atoms): 6,112 s on 32 vCPUs (AMD EPYC)."]}